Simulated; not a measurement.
{"formula": "Yb2C3", "space_group": "I-43d", "property": "orbital make-up of the electronic states", "method": {"name": "r²SCAN, with Löwdin's projections of the states", "program": "our DFT code", "known_error": "In our tests on 61 crystals, our DFT code and VASP agreed within 0.05 eV on a centre and 1 point on a share nine times in ten, but another choice of orbitals often changes a share by 10 to 60% of itself, and typically moves a centre by 0.1 eV, or by 0.3 for an early metal's d and 0.7 for a metal's p."}, "notes": ["Our DFT code projects the states on free atoms' orbitals, made orthogonal by Löwdin's method, and our own script averages over energy, so counts and shares are approximate.", "A shell's centre is the mean energy of the middle 80% of its filled states, over all its element's atoms, and its marks are the means around their 10% and 90% points. Its count includes its share of the bonds, so a formally empty shell has one too.", "Energies are from the Fermi level, and states are counted down to −12 eV, or −17 for Yb 5d and C 2p. A shell may have gaps between its marks, so its centre is a mean and needn't be a level. Weight in a distant band can pull a mark far out, and the centre too.", "Densities of states are of both spins, and are converged to about 5%, except beside narrow peaks and in dips. Those at the Fermi level are averaged over about 0.1 eV, so beside a steep edge they take in its tail.", "The rest of the states lies in shells that aren't named, such as most elements' outer s, or in no orbital, as between the atoms. Most metals' empty p shells aren't projected on, so their neighbours' counts and shares take in part of that weight.", "The d shell of Yb is wide enough to take in part of the neighbours' states, so its weight in the filled states and at the Fermi level can be too high.", "These states are calculated without spin–orbit coupling, which would split Yb 4f.", "The remaining notes are on the crystal's structure and ground state.", "A real form can lie above another if it is made at high pressure or temperature. DFT can also misrank two forms, as r²SCAN puts rutile above anatase, and hcp Co above bcc.", "r²SCAN binds trivalent Yb too weakly, by about 0.6 eV for each Yb atom beyond its usual error, and divalent YbCl₂ by 0.4, in our tests against measurement. It also puts Yb's filled 4f levels too high, which narrows the gap of a compound of divalent Yb or closes it."], "caution": "The crystal's structure or ground state is in some doubt; see the notes after the results.", "structure": {"cell": {"a": 8.154}, "sites": [["Yb", "16c", 0.0535, 0.0535, 0.0535], ["C", "24d", 0.2945, 0, 0.25]], "relaxed_in": "r²SCAN", "starting_structure": "a calculated one from the Materials Project"}, "values": {"filled_shells": {"Yb 5d": {"electrons_per_atom": 1.7, "centre_eV": -4.72, "lower_mark_eV": null, "upper_mark_eV": -0.5}, "Yb 4f": {"electrons_per_atom": 13.6, "centre_eV": -0.57, "lower_mark_eV": -0.8, "upper_mark_eV": -0.4}, "C 2p": {"electrons_per_atom": 3.0, "centre_eV": -4.96, "lower_mark_eV": -10.0, "upper_mark_eV": -2.3}}, "states_at_the_fermi_level_per_eV_per_atom": 0.52, "mean_states_per_eV_per_atom_in_ranges_from_the_fermi_level": {"−1.5 to 0 eV": 3.87, "−0.3 to 0 eV": 0.67, "0 to 0.3 eV": 0.53, "0 to 1.5 eV": 0.43}, "shares_at_the_fermi_level_percent": {"Yb 4f": 42, "Yb 5d": 32, "C 2p": 23, "the rest": 3}, "states_at_the_fermi_level_per_eV_per_atom_of_its_element": {"Yb 5d": 0.41, "Yb 4f": 0.54, "C 2p": 0.2}}, "ground_state": {"method": "r²SCAN", "program": "our DFT code", "energy_above_hull_meV_per_atom": 25, "magnetic_order": "none"}, "notes_on_the_results": {"notes": ["Part of Yb 5d lies far down, among the s bands, which pull its lower mark down to −12.8 eV, so that isn't given as a value.", "Within 1.5 eV of the Fermi level the density of states, per eV and atom and averaged over about 0.1 eV, is highest (18.04) at −0.55 eV. It stays above half of that from −0.68 to −0.43 eV. Unaveraged, it is under 0.002, as in a gap or a very light band, from about −3.42 to −1.17 eV.", "The remaining notes are on the crystal's structure and ground state.", "The crystal lies 25 meV per atom above another structure of this formula, one built by analogy in space group P2_1/c.", "Spin–orbit coupling takes the ground state's density of states at the Fermi level from 0.52 to 0.76 per eV per atom. So large a change may come from a sharp peak, and is then unreliable."]}, "run_times": {"this_property": ["Our DFT code, r²SCAN single point with density of states (20 atoms, 6×6×6 k-mesh, 12×12×12 k-mesh for the density of states): 46 s on 16 vCPUs (AMD EPYC)."]}}